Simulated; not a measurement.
{"formula": "Y3Ir3In2Sn", "space_group": "Amm2", "property": "optical response and colour of a metal", "method": {"name": "r²SCAN", "program": "dft", "known_error": "In our tests on 21 metals, its reflectance near 633 nm missed the measured one by 4 percentage points in the median, but by 19 to 28 in copper, TiN and AuAl₂, and in an earlier test by 38 in VN."}, "notes": ["The spectrum is that of independent particles, without local fields or spin–orbit coupling. The free electrons' damping isn't calculated, but taken as 0.1 eV. The transitions between bands are smeared by 0.1 eV, and their lifetimes, which would smooth peaks and dips, are left out.", "A reflectance is a flat surface's at normal incidence, and the colour is that of its mirror reflection in daylight. They and ε are means over polarisations. The film is free-standing and has that mean ε, and the sunlight is AM1.5G. The sphere is far smaller than the wavelength, and a value for a range is a mean over photon energy. The dip is the lowest clear local minimum from 390 to 750 nm, and its place is only rough.", "The lowest plasmon is taken as the first energy at which ε₁ rises through zero with an ε₂ under 2, or under 5 if that zero is sharp. The strongest peak of energy loss can lie far higher. Over 8 eV ε₁ often grazes zero, so the plasmon can be many eV wide, and another zero could have counted. Its energy hasn't been tested against measurement."], "values": {"unscreened_plasma_energy_of_free_electrons_eV": 3.24, "least_unscreened_plasma_energy_over_polarisations_eV": 2.44, "polarisation_of_plasmon_and_onset": "along a", "lowest_plasmon_eV": 14.33, "interband_onset_eV": null, "reflectance_percent": {"450 nm": 51, "550 nm": 43, "633 nm": 44, "650 nm": 47}, "permittivity_at_633_nm": {"ε1": 0.68, "ε2": 12}, "dip_in_reflectance": {"wavelength_nm": 600, "reflectance_percent": 40}, "interband_ε2": {"0.5 eV": 59, "0.75 eV": 48, "1 eV": 36, "1.25 eV": 25, "1.5 eV": 21, "2 eV": 11, "3 eV": 16, "5 eV": 9.0}, "colour_CIELAB": {"L*": 72, "a*": 1, "b*": -8, "C*": 8}, "sunlight_absorbed_by_an_opaque_piece_percent": 44, "daylight_through_a_10_nm_film_percent": 31, "width_of_hyperbolic_range_eV": 0.0, "absorption_of_a_small_sphere_in_water_um2_per_um3": {"400 to 700 nm": 15, "700 to 1350 nm": 6.3}, "mean_interband_ε2_from_800_to_2500_nm": 36}, "structure": {"cell": {"a": 3.949, "b": 12.977, "c": 7.448}, "sites": [["Y", "2a", 0, 0, 0], ["Y", "4d", 0, 0.2032, 0.3907], ["Ir", "2a", 0, 0, 0.5863], ["Ir", "4e", 0.5, 0.1653, 0.0981], ["In", "4e", 0.5, 0.1283, 0.7234], ["Sn", "2b", 0.5, 0, 0.3382]], "relaxed_in": "r²SCAN", "starting_structure": "a calculated one from the Open Quantum Materials Database"}, "ground_state": {"method": "r²SCAN", "program": "dft", "energy_above_hull_meV_per_atom": 2, "magnetic_order": "none"}, "notes_on_the_results": {"notes": ["The free electrons' plasma energy is 3.24 eV (4.3 along a, 2.6 along b and 2.4 along c). The plasmon is given for light polarised along a, where the crystal conducts best. That polarisation's ε₁ first rises through zero at 1.25 eV, but with an ε₂ of 18 that is too damped to count as a plasmon. The lowest zero that is sharp, or has little loss, is the plasmon at 14.33 eV.", "Up to 8 eV, the mean ε₂ of the transitions between bands has a local peak of 19 at 2.6 eV. For light polarised along a, the ε₂ of the transitions between bands is already over 1 at 0.3 eV, the lowest energy that is looked at, so no onset is given. A clear window, in which it stays under 1 just above the plasmon, is looked for only where the plasmon lies under 5 eV.", "At 633 nm, by axis, ε is 1.7 + 15i along a, −0.30 + 9.8i along b and 0.63 + 11i along c. Depending on the polarisation, it reflects 47% along a, 43% along b and 42% along c, a contrast of 5 points.", "Between 0.5 and 5 eV, a small sphere of it in water absorbs with its most prominent peak at 1.94 eV, where its cross-section for each volume is 16 μm² per μm³ and ε is −0.93 + 10i for the polarisation that absorbs most. By 5 eV that cross-section has risen further, to 56. The sphere's plasmon needs ε₁ near −3.5 and a small ε₂.", "From 2.72 eV to 3.00 eV, ε₁ is negative for one polarisation and positive for another, and that is the widest of several such stretches. But to count as hyperbolic it has to be larger in size than ε₂ in both, and no such range is 0.05 eV wide. Within that stretch it comes nearest at 2.86 eV, where ε is 0.60 + 17i along a, 2.5 + 17i along b and −2.9 + 19i along c."]}, "run_times": {"this_property": ["r²SCAN single point with independent-particle optics (9 atoms, 360 k-points, 180-point k-mesh for the optics, 149 bands, k·p interpolation between the k-points): 1.8 min on 4 vCPUs (AMD EPYC)."]}}